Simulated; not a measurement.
{"formula": "SrY4In5", "space_group": "P4/mmm", "property": "relaxed structure and formation energy", "method": {"name": "r²SCAN", "program": "dft", "known_error": "On alloys and other crystals with few anions or none in our tests, it missed measured formation enthalpies by 0.05 eV per atom and volumes by 1.5% on average. Its competing phases and elements may have used any of our builds. Put on one zero, their energies agreed within 0.13 meV per atom in nine of ten, but about one magnetic run in fifty ended in another state."}, "notes": ["A learned potential took the relaxation's first steps, and DFT finished it. No distortion of lower symmetry was looked for, except any that an order of spins or orbitals brings, so the crystal may be unstable against one.", "The hull is built from a list of measured and predicted phases of these elements, in the same method. Most of those were relaxed by a learned potential and then loosely by DFT, which in a few left the potential's cell as it was.", "In our tests the cohesive energies of 22 transition metals missed by 0.4 eV per atom on average, and a compound carries its elements' errors in proportion.", "The states at the Fermi level are averaged over about 0.1 eV.", "A label such as Y1 counts that element's sites, in the structure's order.", "The formation energy is relative to fcc Sr (ferromagnetic in r²SCAN, unlike the real metal; the moments lower that metal by about 8 meV per Sr atom), hcp Y (ferromagnetic in r²SCAN, unlike the real metal; the moments lower that metal by about 40 meV per Y atom) and tetragonal In.", "Our list of phases has no other structure of this formula, so none was compared."], "values": {"formation_energy_eV_per_atom": -0.588, "energy_above_hull_meV_per_atom": 22, "cohesive_energy_eV_per_atom": 3.61, "band_gap_eV": 0.0, "states_at_fermi_level_per_eV_per_atom": 0.56, "unenhanced_sommerfeld_coefficient_mJ_per_K2_per_mol_of_atoms": 1.32, "density_g_per_cm3": 6.08, "volume_Å3_per_atom": 27.78, "magnetic_order": "none", "dimensions_of_bonding": 3, "is_polar": false, "nearest_neighbours_Å": {"Y–In": 3.23, "Sr–In": 3.5}, "neighbours": {"Sr": "8 In at 3.50 Å and 4 Sr at 3.82 Å", "Y1": "8 In (4 at 3.23 and 4 at 3.28 Å) and 1 Y at 3.68 Å", "Y2": "8 In (4 at 3.26 and 4 at 3.27 Å) and 6 Y (1 at 3.66, 1 at 3.68 and 4 at 3.82 Å)", "In1": "8 Y at 3.27 Å and 2 In at 3.65 Å", "In2": "4 Y at 3.23 Å, 4 Sr at 3.50 Å and 1 In at 3.63 Å", "In3": "8 Y (4 at 3.26 and 4 at 3.28 Å) and 2 In at 3.63 and 3.65 Å"}, "shortest_distances_of_other_pairs_Å": {"Sr–Y": 4.0}, "lowest_mixture_of_other_formulas": [{"formula": "YIn", "space_group": "Cmcm", "share_of_atoms": 0.8, "formation_energy_eV_per_atom": -0.621, "structure_is_by_analogy": true}, {"formula": "SrIn", "space_group": "Fdd2", "share_of_atoms": 0.2, "formation_energy_eV_per_atom": -0.564, "structure_is_from": "the Materials Project"}], "energy_above_that_mixture_meV_per_atom": 22}, "structure": {"cell": {"a": 3.823, "c": 19.005}, "sites": [["Sr", "1a", 0, 0, 0], ["Y", "2g", 0, 0, 0.2102], ["Y", "2g", 0, 0, 0.4036], ["In", "1d", 0.5, 0.5, 0.5], ["In", "2h", 0.5, 0.5, 0.1169], ["In", "2h", 0.5, 0.5, 0.3079]], "relaxed_in": "r²SCAN", "before_relaxation": {"source": "a calculated one from the Alexandria database", "space_group": "P4/mmm", "cell": {"a": 3.813, "c": 19.239}, "sites": [["Sr", "1a", 0, 0, 0], ["Y", "2g", 0, 0, 0.2107], ["Y", "2g", 0, 0, 0.404], ["In", "1d", 0.5, 0.5, 0.5], ["In", "2h", 0.5, 0.5, 0.1161], ["In", "2h", 0.5, 0.5, 0.3081]]}}, "notes_on_the_results": {"notes": ["The YIn in the mixture lies 17 meV per atom below a measured form, which is in space group Pm-3m (COD 1539397).", "The relaxed crystal is itself among the listed phases, one from Alexandria.", "No lower state came from starting with parallel or opposed spins."]}, "run_times": {"relaxation_and_ground_state": ["The learned potential PET-MAD, first guess at the structure, which DFT may not use (10 atoms): 12 s on 4 vCPUs (Intel Xeon).", "r²SCAN single point, 10 runs (10 atoms): from 12 s (128 k-points, light settings) to 30 s (128 k-points, spin-polarised, light settings) on 4 vCPUs (AMD EPYC), summing to 3.4 min.", "r²SCAN single point, 2 runs (20 atoms, spin-polarised, light settings): 10 s (81 k-points) and 11 s (64 k-points) on 16 vCPUs (AMD EPYC).", "r²SCAN relaxation (10 atoms, 128 k-points, 4 steps): 20 s on 4 vCPUs (AMD EPYC).", "r²SCAN single point with band energies (10 atoms, 162 k-points, bands at 111 k-points): 12 s on 16 vCPUs (AMD EPYC).", "Together these used 25 vCPU-minutes."]}}